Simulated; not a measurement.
{"formula": "Zr2CrPd", "space_group": "P4/mmm", "property": "electric field gradients and quadrupole couplings", "method": {"name": "r²SCAN", "program": "our DFT code", "known_error": "In our tests on 74 crystals, none a known magnet or with a U, 83 quadrupole couplings lay typically 10% from the measured ones, but small ones can be far off, and in four salts with nearly degenerate d orbitals Fe's Mössbauer splittings were mostly 1.6 to 3 times too large."}, "notes": ["The gradients are for atoms at rest. Vzz is the tensor's principal value of largest size. A coupling is the size of eQVzz/h, for the isotope's tabulated quadrupole moment Q (Stone, IAEA, INDC(NDS)-0833, 2021).", "The gradient at Pd is what is left of large parts that cancel. In our repeats of gradients over 0.3 × 10²¹ V/m² that passed our other checks, our DFT code's and VASP's sizes differed by over a quarter at 3 of 36 sites of Pd and 12 of 55 of Pt.", "The gradients are those of the magnetic state, whose order, uneven filling of the orbitals or slight distortion can give a site a gradient or an asymmetry that the structure's symmetry forbids. Where it makes a site's atoms differ, the largest is given. An NQR line leaves out the hyperfine field of that order, which would split it.", "The remaining notes are on the crystal's structure and ground state.", "r²SCAN puts the magnetic metals Cr, Fe and Co too low in energy beside many of their compounds, so one that has been made can seem unstable, most of all where that element is among its competing phases.", "r²SCAN can give a metal moments that are too large, or that the real one lacks, and can choose the wrong order."], "caution": "Some of these results are doubtful; see the notes after them.", "structure": {"cell": {"a": 3.232, "c": 6.952}, "sites": [["Zr", "2g", 0, 0, 0.2431], ["Cr", "1c", 0.5, 0.5, 0], ["Pd", "1d", 0.5, 0.5, 0.5]], "relaxed_in": "r²SCAN", "starting_structure": "a calculated one from the Alexandria database"}, "values": {"sites": {"Zr": {"Vzz_1e21_V_per_m2": -1.28, "asymmetry": 0.0, "isotope": "91Zr", "quadrupole_coupling_size_MHz": 5.45, "highest_NQR_line_MHz": 1.64}, "Cr": {"Vzz_1e21_V_per_m2": 2.06, "asymmetry": 0.0, "Vzz_axis": "along c", "isotope": "53Cr", "quadrupole_coupling_size_MHz": 7.47, "highest_NQR_line_MHz": 3.73}, "Pd": {"Vzz_1e21_V_per_m2": -5.64, "asymmetry": 0.0, "isotope": "105Pd", "quadrupole_coupling_size_MHz": 90.1, "highest_NQR_line_MHz": 27.0}}}, "ground_state": {"method": "r²SCAN", "program": "our DFT code", "energy_above_hull_meV_per_atom": 118, "magnetic_order": "ferromagnetic"}, "notes_on_the_results": {"notes": ["By Löwdin's projections, Cr's d orbitals hold 5.12 electrons, and dxy + dx²−y² − (dxz + dyz)/2 − dz² is −0.14, with z along the axis of Vzz. These counts move charge from anions to cations, so they compare only between sites with like neighbours, and to about 0.03 electron. A positive imbalance makes Vzz more positive, but uneven p orbitals, which aren't counted, often outweigh it.", "At Zr and Pd, a coarser mesh of k-points may change the gradient by up to a quarter, or by 0.04 × 10²¹ V/m² where it is small."]}, "run_times": {"this_property": ["Our DFT code, r²SCAN single point with electric field gradients, 2 runs (4 atoms, spin-polarised): 14 s (5,184 k-points) and 89 s (13,750 k-points) on 16 vCPUs.", "Our DFT code, r²SCAN single point (4 atoms, 2,890 k-points, spin-polarised): 89 s on 4 vCPUs (Intel Xeon).", "Together these used 33 vCPU-minutes."]}}